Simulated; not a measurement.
{"formula": "Ba2BiIrO6", "space_group": "P-1", "property": "refractive index and optical absorption", "method": {"name": "r²SCAN by independent particles, moved to HSE06's gap, without excitons, local fields, phonons or spin–orbit coupling", "program": "dft", "known_error": "We have no test on magnets, and in our tests on 54 other crystals with direct gaps over 1.2 eV, it missed the refractive index measured below the gap by 3% on average."}, "notes": ["Spin–orbit coupling, which is left out, may change the gap and this spectrum.", "The onsets share the error of HSE06's gap. In our one test on a magnet of a 4d or 5d metal HSE06's gap was about 2 eV wider than the measured one, and in 44 magnetic insulators of 3d metals it missed by 0.7 eV on average.", "The remaining notes are on the crystal's structure and ground state.", "The crystal's structure is within 0.1 Å of space group R-3.", "The ground state's two gaps alone don't show whether spin–orbit coupling has inverted the bands.", "The magnetic orders were compared without spin–orbit coupling, which is strong on Ir, and can change which is lowest.", "r²SCAN can choose the wrong magnetic order, or give one to a crystal that really has none."], "caution": "Some of these results are doubtful; see the notes after them.", "structure": {"cell": {"a": 5.953, "b": 5.959, "c": 5.962, "alpha": 60.95, "beta": 60.95, "gamma": 60.96}, "sites": [["Ba", "2i", 0.2514, 0.2514, 0.2515], ["Bi", "1a", 0, 0, 0], ["Ir", "1h", 0.5, 0.5, 0.5], ["O", "2i", 0.2287, 0.3105, 0.7302], ["O", "2i", 0.2651, 0.7761, 0.687], ["O", "2i", 0.3132, 0.7272, 0.2241]], "relaxed_in": "r²SCAN", "starting_structure": "a calculated one from the Materials Project"}, "values": {"refractive_index_at_long_wavelengths": 3.07, "electronic_permittivity": 9.45, "refractive_index_at_589_nm": 2.37, "refractive_index_at_589_nm_by_polarisation": {"at 44° from b": 2.15, "at 24° from c": 2.1, "at 56° from a": 2.84}, "birefringence_at_long_wavelengths": 0.685, "birefringence_at_589_nm": 0.731, "abbe_number": null, "onset_of_direct_absorption_at_1_per_μm_eV": 1.31, "onset_above_band_gap_eV": 0.08, "onset_of_direct_absorption_at_10_per_μm_eV": 1.31, "direct_absorption_at_589_nm_per_μm": 17, "efficiency_of_an_ideal_solar_cell_0.5_μm_thick_by_direct_absorption_percent": 30.2}, "ground_state": {"method": "r²SCAN", "program": "dft", "energy_above_hull_meV_per_atom": 20, "magnetic_order": "antiferromagnetic"}, "notes_on_the_results": {"notes": ["Every transition is moved up by 1.06 eV, which makes the least direct gap 1.31 eV, as in HSE06. The band gap in HSE06 is 1.23 eV, and without phonons nothing is absorbed between the two.", "The transition across r²SCAN's least direct gap is forbidden or nearly so: its Kane energy 2|p|²/m is under 0.01 eV. The first transition at that point whose mean Kane energy is 1 eV or more lies 2.69 eV higher. But absorption is strong just above that gap, so the transition across the least direct gap doesn't describe the edge.", "Up to 8 eV, the mean ε₂, smoothed, has peaks of 18 at 1.4 eV, 4.2 at 2.3 eV and 8.6 at 4.1 eV.", "Light of 589 nm lies above the direct gap, so the index there is the real part of a complex one, which we haven't tested and which can change fast with the wavelength. The mean index doesn't rise from 656 nm to 486, where it is 2.63 and 2.05, so it has no Abbe number.", "Sunlight (AM1.5G) offers 38.6 mA/cm² above the band gap of 1.23 eV, of which a film 500 nm thick on a mirror, with no reflection at its front, absorbs 35.2. With only the radiative loss of a perfect absorber with that gap, a film's efficiency would be 30.2%. That is as uncertain as the absorption near the edge.", "The shift exceeds the gap that it corrects, so the strength of the absorption near the edge is uncertain. Where that absorption is strong, the index is uncertain too, even at long wavelengths. In a magnet one shift for all transitions is crude, and those within an ion's own shell, which colour many such crystals, are missing. With Bi, spin–orbit coupling could lower the edge by as much as 1.2 eV. If p, d or f levels of Bi and Ir form a band edge, spin–orbit coupling mixes them, which can brighten a weak or forbidden transition, though not one that parity forbids.", "HSE06 can hold up moments and open a false gap in a compound of a 4d or 5d metal that is really a metal, as many ruthenates and molybdates are.", "The remaining notes are on the crystal's structure and ground state.", "Without a U, the gap in r²SCAN of a compound with moments on an open d shell can be several times too narrow."]}, "run_times": {"this_property": ["HSE06 single point with band energies (20 atoms, 24 k-points, bands at 7 k-points, spin-polarised): 8.9 min on 16 vCPUs (Intel Xeon).", "r²SCAN single point with independent-particle optics, 2 runs (20 atoms, 288 k-points, spin-polarised): 2.5 min (1 k-point for the optics, 54 empty bands) and 28 min (94 empty bands) on 16 vCPUs (AMD EPYC).", "Together these used 11 vCPU-hours."]}}